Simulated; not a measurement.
{"material": "amorphous SiO₂/largely crystalline HfO₂ with an oxide layer of 50% Gd and 50% Y", "family": "dipole layers between amorphous silica and largely crystalline hafnia", "design": {"dopant": "Y", "codopant": "Gd", "share": 50}, "added_cations_1e14_per_cm2": {"Gd": 3.63, "Y": 3.63}, "method": "Learned potentials made this structure. NEP89 quenched the two films, and PET-MAD relaxed them, and then, with every mass set to 25 u, melted the middle of the stack at 5000 K, held it at 3200 K for 4.5 ps, cooled it to 1400 K in 9 ps and then to 100 K, and relaxed it. r²SCAN in VASP at 420 eV (PAW, Γ point, dipole correction) then relaxed it for up to 12 steps, towards 0.12 eV/Å. Atoms tagged 0 stayed where the potentials put them, and those tagged 2 moved as one body. A threshold shift is the vacuum step of a blank, which is the same stack with a layer of HfO₂, less this stack's. The learned potential is poor for open 4f shells, so it melted Y in place of Gd, and only the DFT relaxation tells the two apart. There Gd is trivalent, with its 4f electrons held in the core, so their levels are left out of the gap. Our DFT code has no PAW file of Eu, Gd or Yb with 4f in the core, so VASP calculated these cells. The undoped ones are our DFT code's.", "check_against_measurements": "This method missed its check: for six elements, differences between mean shifts were 0.32 V off, where 0.25 was allowed and predicting no change gives 0.44. That supports a large change's direction, and not its size. The other quantities are unchecked. Measured with Gd alone, in other stacks: about −0.35 V from a cap of unknown dose, though +0.11 V without the gate's silicon overlayer (Caraveo-Frescas et al., Applied Physics Letters, 2012). Measured with Y alone, in other stacks: −0.14 V for 0.1 nm of its oxide, and −0.22 V for 0.7 nm (Zheng et al., IEEE Transactions on Electron Devices, 2022).", "limits": "There is no silicon channel, gate metal or fixed charge, and the layer was put at the interface by hand. The potentials have no explicit long-range electrostatics. PET-MAD's energies favour large dipoles more than r²SCAN's do, so it probably exaggerates differences between layers. The slab's free faces can set its gap. The melt's height is fixed by an assumed volume for each oxide, which the added thickness mostly repeats.", "note": "This is one small glass. Its step scatters from glass to glass by 0.6 to 1.2 V, depending on the layer, so only the mean of many is a prediction. A state's shares are of its weight inside VASP's PAW spheres, and another division would give other shares.", "zero_of_the_shifts": "The blank only adds HfO₂ to HfO₂, which should shift nothing, yet its vacuum step lies 0.26 ± 0.05 V from that of the stack with no layer, for an unknown cause. So the zero of these shifts is unsure by about that much, and those from the blank were mostly more negative than the measured ones.", "threshold_shift_of_all_cells_V": {"mean": -0.5, "standard_error": 0.072, "cells": 128, "mean_from_the_stack_with_no_layer": -0.236}, "r2SCAN": {"vacuum_step_hafnia_less_silica_eV": -1.245, "slab_gap_eV": 4.063, "highest_filled_state_shares": {"O": 0.93, "Si": 0.0, "Hf": 0.04, "Gd": 0.02, "Y": 0.01}, "lowest_empty_state_shares": {"O": 0.18, "Si": 0.0, "Hf": 0.79, "Gd": 0.01, "Y": 0.01}, "threshold_shift_V": -0.58, "largest_force_left_eV_per_angstrom": 0.116, "dopants": {"Gd": {"effective_coordination_number": 5.3, "oxygen_bond_angstrom": 2.27, "share_of_its_oxygens_on_Si": 0.32, "share_of_its_oxygens_on_Hf": 0.68}, "Y": {"effective_coordination_number": 5.42, "oxygen_bond_angstrom": 2.275, "share_of_its_oxygens_on_Si": 0.37, "share_of_its_oxygens_on_Hf": 0.63}}, "Si_O_Si_bridges": 44, "oxygens_on_one_Si": 8, "O_O_bonds": 0}, "structure_from_the_learned_potentials": {"cell_angstrom": [10.5, 10.5, 29.0], "elements": "O Si O O O O O O Si Si O O O Si O O O Si O O Si O O O Si Si O Si Si Si Si O O O O O O Si Si O Si O Si O O O O O Si Si O O O Si O O O Si O O Si O Si O O Si Si O O O O O Hf O O O Hf O O O O O O O O O Hf O Hf O O O O O O O Hf O O O O O Hf O Hf O O O Hf O Hf Hf Hf O O O Hf O Hf Hf O O O Hf Hf O Hf O Hf O O Hf O O O Hf O Hf Hf Hf O Hf O O Gd Y O O O O O O Gd O Gd Y Gd Y O Y O O O O", "tags": "11000011000111110101000110110001100010001001010111000100100101010110100021211122221122221212212211122111121222221212111121122122212211111212211111111111111111111111", "positions_angstrom": [[8.49, 3.558, 12.142], [0.78, 1.127, 9.32], [7.84, 9.416, 5.705], [8.157, 5.403, 7.494], [1.144, 0.239, 5.951], [3.814, 4.537, 5.692], [6.602, 8.841, 10.343], [6.408, 0.883, 9.867], [5.002, 1.686, 6.227], [2.759, 5.348, 6.654], [5.724, 2.92, 5.481], [4.568, 1.614, 12.658], [4.231, 9.692, 9.589], [4.431, 0.002, 13.014], [5.128, 4.771, 12.612], [8.773, 5.973, 12.495], [7.448, 3.324, 9.002], [9.333, 4.811, 11.518], [1.737, 1.59, 8.073], [3.399, 1.461, 10.355], [8.158, 5.497, 5.866], [0.932, 2.723, 5.753], [3.029, 6.828, 6.073], [9.106, 5.022, 9.91], [9.624, 9.287, 11.724], [9.995, 9.21, 8.757], [9.76, 8.628, 10.24], [1.188, 3.197, 11.694], [6.322, 9.556, 6.271], [4.019, 7.942, 6.689], [8.679, 4.283, 8.544], [5.095, 5.821, 10.123], [9.392, 0.343, 11.761], [1.177, 5.092, 6.553], [6.14, 9.698, 7.888], [0.122, 8.522, 5.708], [0.763, 2.481, 13.038], [4.744, 5.787, 8.551], [5.435, 4.437, 5.936], [9.903, 0.354, 8.806], [4.82, 6.118, 11.719], [5.652, 0.36, 5.61], [0.051, 3.935, 6.331], [6.02, 7.144, 12.265], [9.838, 3.474, 7.726], [5.252, 3.108, 10.346], [8.956, 8.503, 7.744], [1.528, 10.367, 10.111], [3.085, 10.397, 10.458], [6.157, 2.349, 9.183], [4.578, 7.365, 8.125], [5.369, 8.294, 5.857], [9.338, 4.465, 5.377], [6.655, 8.598, 11.933], [8.583, 6.984, 5.466], [2.973, 9.179, 6.598], [2.862, 3.491, 11.807], [1.333, 9.26, 6.555], [5.412, 1.902, 7.772], [3.392, 6.709, 12.14], [9.041, 8.372, 6.122], [5.855, 9.795, 12.696], [1.845, 1.586, 6.454], [8.206, 8.636, 12.43], [5.596, 4.886, 7.498], [4.106, 2.513, 11.331], [5.844, 9.922, 9.42], [3.397, 1.702, 6.044], [8.577, 4.209, 17.697], [3.217, 5.222, 8.237], [0.969, 8.95, 8.112], [6.674, 5.241, 5.237], [6.711, 7.708, 23.337], [1.538, 8.705, 15.767], [0.167, 5.97, 23.71], [1.406, 5.821, 19.542], [1.539, 6.458, 16.314], [9.1, 2.393, 20.09], [2.609, 9.466, 23.757], [5.414, 9.457, 23.706], [2.928, 4.21, 21.933], [0.208, 4.221, 21.747], [6.698, 10.5, 18.958], [4.08, 5.755, 20.114], [2.61, 5.96, 23.751], [8.183, 0.711, 21.946], [6.709, 0.709, 23.333], [7.855, 9.462, 23.763], [2.594, 4.312, 19.779], [0.214, 0.713, 21.75], [10.009, 0.658, 14.877], [0.159, 2.473, 23.701], [2.933, 0.711, 21.942], [3.809, 9.957, 14.389], [5.464, 7.703, 21.748], [8.186, 7.716, 21.952], [0.062, 10.13, 16.292], [4.177, 2.625, 20.147], [8.841, 8.869, 15.72], [5.457, 4.207, 21.741], [2.603, 2.465, 23.752], [3.983, 9.569, 20.002], [5.533, 4.278, 19.264], [9.276, 9.44, 20.159], [8.522, 0.61, 19.494], [0.216, 7.727, 21.757], [10.266, 6.414, 17.377], [8.18, 4.217, 21.94], [4.048, 5.96, 22.224], [7.85, 2.462, 23.752], [9.298, 5.966, 22.236], [1.46, 4.214, 23.33], [2.615, 2.615, 17.035], [5.463, 0.704, 21.746], [1.05, 8.6, 18.647], [5.412, 5.953, 23.702], [4.907, 0.752, 19.508], [5.747, 8.236, 16.481], [9.911, 7.697, 19.287], [8.196, 6.008, 17.199], [5.408, 2.461, 23.699], [1.699, 0.854, 16.616], [3.941, 1.033, 17.819], [1.466, 7.716, 23.34], [1.46, 0.714, 23.335], [3.422, 6.587, 15.027], [4.049, 9.461, 22.229], [7.855, 5.958, 23.761], [9.293, 2.466, 22.227], [3.852, 4.174, 18.128], [0.165, 9.474, 23.721], [4.044, 2.461, 22.222], [3.249, 7.219, 17.486], [5.419, 4.827, 15.413], [6.336, 0.486, 16.17], [6.016, 2.416, 16.153], [6.207, 5.736, 18.023], [6.706, 4.21, 23.329], [7.366, 9.431, 16.938], [9.302, 9.466, 22.241], [2.934, 7.713, 21.945], [4.884, 6.46, 16.54], [1.451, 3.077, 18.695], [9.208, 5.996, 20.091], [9.213, 1.787, 13.303], [3.403, 9.791, 16.478], [0.812, 6.53, 14.486], [6.181, 2.74, 18.21], [3.271, 9.859, 11.996], [9.087, 0.197, 17.659], [2.044, 4.43, 16.112], [8.202, 7.892, 18.17], [2.27, 8.016, 13.484], [0.712, 2.386, 10.337], [10.012, 4.178, 19.221], [7.114, 4.708, 13.686], [2.754, 7.699, 19.571], [9.354, 7.386, 14.076], [4.071, 2.569, 15.55], [3.527, 4.456, 14.273], [0.243, 8.639, 12.717], [7.329, 2.791, 14.706], [0.465, 4.653, 11.622], [7.961, 6.075, 15.254]]}, "structure_after_r2SCAN": {"cell_angstrom": [10.5, 10.5, 29.0], "elements": "O Si O O O O O O Si Si O O O Si O O O Si O O Si O O O Si Si O Si Si Si Si O O O O O O Si Si O Si O Si O O O O O Si Si O O O Si O O O Si O O Si O Si O O Si Si O O O O O Hf O O O Hf O O O O O O O O O Hf O Hf O O O O O O O Hf O O O O O Hf O Hf O O O Hf O Hf Hf Hf O O O Hf O Hf Hf O O O Hf Hf O Hf O Hf O O Hf O O O Hf O Hf Hf Hf O Hf O O Gd Y O O O O O O Gd O Gd Y Gd Y O Y O O O O", "tags": "11000011000111110101000110110001100010001001010111000100100101010110100021211122221122221212212211122111121222221212111121122122212211111212211111111111111111111111", "positions_angstrom": [[8.662, 3.522, 12.08], [0.806, 1.104, 9.331], [7.84, 9.416, 5.705], [8.157, 5.403, 7.494], [1.144, 0.239, 5.951], [3.814, 4.537, 5.692], [6.736, 8.815, 10.307], [6.453, 0.868, 9.851], [5.002, 1.686, 6.227], [2.759, 5.348, 6.654], [5.724, 2.92, 5.481], [4.68, 1.592, 12.629], [4.309, 9.643, 9.655], [4.553, -0.02, 12.997], [5.275, 4.73, 12.551], [8.904, 5.951, 12.436], [7.448, 3.324, 9.002], [9.462, 4.794, 11.456], [1.737, 1.59, 8.073], [3.457, 1.434, 10.35], [8.158, 5.497, 5.866], [0.932, 2.723, 5.753], [3.029, 6.828, 6.073], [9.164, 5.03, 9.875], [9.744, 9.241, 11.72], [9.995, 9.21, 8.757], [9.804, 8.595, 10.227], [1.3, 3.214, 11.671], [6.322, 9.556, 6.271], [4.019, 7.942, 6.689], [8.679, 4.283, 8.544], [5.205, 5.8, 10.083], [9.576, 0.304, 11.757], [1.177, 5.092, 6.553], [6.14, 9.698, 7.888], [0.122, 8.522, 5.708], [0.913, 2.553, 13.054], [4.744, 5.787, 8.551], [5.435, 4.437, 5.936], [9.903, 0.354, 8.806], [4.964, 6.083, 11.677], [5.652, 0.36, 5.61], [0.051, 3.935, 6.331], [6.171, 7.101, 12.224], [9.838, 3.474, 7.726], [5.291, 3.099, 10.313], [8.956, 8.503, 7.744], [1.587, 10.343, 10.094], [3.137, 10.374, 10.469], [6.181, 2.328, 9.164], [4.578, 7.365, 8.125], [5.369, 8.294, 5.857], [9.338, 4.465, 5.377], [6.793, 8.563, 11.899], [8.583, 6.984, 5.466], [2.973, 9.179, 6.598], [2.972, 3.486, 11.788], [1.333, 9.26, 6.555], [5.412, 1.902, 7.772], [3.545, 6.695, 12.056], [9.041, 8.372, 6.122], [5.955, 9.763, 12.616], [1.845, 1.586, 6.454], [8.326, 8.62, 12.441], [5.596, 4.886, 7.498], [4.183, 2.484, 11.309], [5.91, 9.89, 9.432], [3.397, 1.702, 6.044], [8.83, 4.129, 17.578], [3.217, 5.222, 8.237], [0.969, 8.95, 8.112], [6.674, 5.241, 5.237], [7.286, 7.59, 23.159], [1.835, 8.568, 15.684], [0.743, 5.852, 23.533], [1.87, 5.655, 19.248], [1.853, 6.362, 16.247], [9.595, 2.261, 19.926], [3.184, 9.348, 23.58], [5.989, 9.339, 23.529], [3.503, 4.093, 21.756], [0.784, 4.104, 21.569], [7.115, 10.378, 18.799], [4.528, 5.607, 19.956], [3.185, 5.842, 23.574], [8.759, 0.594, 21.768], [7.285, 0.591, 23.156], [8.431, 9.344, 23.586], [3.022, 4.166, 19.654], [0.79, 0.595, 21.572], [10.426, 0.541, 14.761], [0.735, 2.355, 23.523], [3.509, 0.593, 21.765], [4.029, 9.91, 14.394], [6.04, 7.585, 21.571], [8.762, 7.598, 21.775], [0.399, 10.012, 16.197], [4.671, 2.51, 20.0], [9.167, 8.78, 15.644], [6.032, 4.09, 21.563], [3.179, 2.347, 23.575], [4.448, 9.46, 19.829], [5.94, 4.164, 19.1], [9.755, 9.35, 19.998], [8.931, 0.5, 19.386], [0.792, 7.609, 21.58], [10.539, 6.307, 17.254], [8.756, 4.099, 21.763], [4.623, 5.842, 22.046], [8.426, 2.344, 23.574], [9.874, 5.848, 22.059], [2.035, 4.096, 23.153], [2.965, 2.459, 16.951], [6.038, 0.586, 21.568], [1.406, 8.457, 18.425], [5.988, 5.835, 23.525], [5.344, 0.652, 19.34], [6.086, 8.183, 16.357], [10.243, 7.602, 19.077], [8.471, 5.93, 17.085], [5.984, 2.343, 23.522], [2.031, 0.707, 16.593], [4.35, 0.924, 17.672], [2.041, 7.598, 23.163], [2.036, 0.597, 23.157], [3.674, 6.461, 14.946], [4.625, 9.343, 22.051], [8.431, 5.841, 23.584], [9.869, 2.348, 22.049], [4.239, 3.993, 18.0], [0.741, 9.356, 23.544], [4.62, 2.344, 22.045], [3.63, 7.172, 17.351], [5.667, 4.721, 15.311], [6.75, 0.439, 16.035], [6.297, 2.327, 16.061], [6.506, 5.653, 17.856], [7.281, 4.092, 23.151], [7.695, 9.372, 16.846], [9.878, 9.348, 22.063], [3.51, 7.596, 21.768], [5.221, 6.404, 16.372], [1.89, 2.887, 18.636], [9.716, 5.899, 19.949], [9.389, 1.746, 13.343], [3.684, 9.609, 16.48], [1.043, 6.418, 14.458], [6.577, 2.594, 18.098], [3.332, 9.879, 12.024], [9.464, 0.095, 17.553], [2.321, 4.311, 16.084], [8.495, 7.793, 18.07], [2.445, 7.974, 13.427], [0.785, 2.356, 10.359], [10.438, 4.068, 18.972], [7.284, 4.662, 13.589], [3.111, 7.59, 19.467], [9.585, 7.284, 14.024], [4.358, 2.462, 15.442], [3.738, 4.319, 14.223], [0.386, 8.551, 12.655], [7.573, 2.757, 14.628], [0.594, 4.669, 11.531], [8.145, 6.009, 15.172]]}, "run_times": ["melt and quench of 2 cells with the learned potential PET-MAD, 64 runs (164 atoms): 1,919 to 4,267 s each on 4 vCPUs (AMD EPYC, Intel Xeon).", "r²SCAN relaxation in VASP, 128 runs (164 atoms): 941 to 3,904 s each on 16 vCPUs (AMD EPYC, Intel Xeon).", "HSE06 single point in VASP, 4 runs (164 atoms): 1,253 to 2,311 s each on 16 vCPUs (AMD EPYC, Intel Xeon)."]}